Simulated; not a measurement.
{"fragment": "AlH3(N(CH3)3)", "formula": "AlC3H12N", "covered_by": "Cl*, 10 in the cell, or 7.2 a nm²", "face": "Al₃Ta(110)", "about": "Part of a network of reactions for the thermal atomic layer deposition of Al3Ta on itself. The slab was cut from the crystal at rev-vdW-DF2's lattice (a = 3.846, c = 8.550 Å), and is 8.1 Å thick, with its lowest 57% of atoms held and Al outermost. In rev-vdW-DF2 it had the lowest surface energy of 23 endings of 9 low-index faces that aren't polar, each in its smallest cell, at chemical potentials midway between those of the film's equilibria with its two neighbouring solids. In rev-vdW-DF2's tests of this slab with Cl, CO and an adatom, a finer k-mesh than the energies' moved an energy of adsorption by up to 0.01 eV (0.7%), a wider cell (where the site was the same) by 0.01 eV (0.6%), and more held layers by 0.04 eV (2.3%), where the percentages are of those energies' mean size.", "method": "Plane-wave PAW DFT in our DFT code. rev-vdW-DF2 made the structures and vibrations, from starts that learned potentials proposed, and r²SCAN+rVV10, optB88-vdW and RPBE are single points on those structures. optB88-vdW is close kin to rev-vdW-DF2, so their agreement shows little. RPBE has no dispersion, so it binds large fragments too weakly, to the slab and to each other. A star marks what is adsorbed. Energies are electronic, with no zero-point energy unless they say so. PET-MAD ran with D3 dispersion. The slab is Al66Ta18, with its lowest 48 atoms held, in a cell of 1.40 nm² by 30 Å, with a dipole correction. Its k-mesh is 2×2 shifted for structures and 3×3 for energies, which are extrapolated from a Gaussian smearing of 0.2 eV. Each energy had a search for lower electronic states. rev-vdW-DF2's also tested for a magnet, and the other methods have spin only where it found one. In a bond or a structure the slab's atoms are marked (s) and the layer's (l), and z is from the slab's highest atom under the layer alone. Atoms count as bonded within 1.22 times the sum of their covalent radii plus 0.1 Å, and hollows of different stacking aren't told apart. Wavenumbers are with the slab held still, so by the reduced mass the stretch of a bond to one of its atoms is too low, by up to about half where that atom is much the lighter. The layer is held still too, so the stretch of a heavy atom's bond to one of its light atoms can be several times too low. The layer's copies are spectators, and whatever the equation names is added to them. Every structure has that same count, which stay whole on the slab but are arranged anew, and its energy is taken against the layer alone, as its own search arranged it, which needn't be the lowest way. What is added can squeeze the spectators into the rest of a small cell, which can cost more than on a wide face at this coverage. Only a metal atom that is added, bare or in a complex, may bond to spectators, and not if one of its ligands is their like. Any other bond to one counts as another species, and so as another step. Whether such a layer would form, or last at a process's temperature, isn't tested here.", "the_layer_alone_in_rev-vdW-DF2": {"copies_by_their_bonds": {"Cl to 2 Al": 8, "Cl to 1 Al": 1, "Cl to 2 Al and 1 Ta": 1}, "it_rebuilds_the_face": "It moves atoms of the slab by up to about 1.4 Å."}, "known_errors": ["Against 9 binding energies of H, O and small molecules on Ru, Rh and Ir, derived from measurements, the mean absolute error was 0.33 eV (29% of the mean size) in rev-vdW-DF2, 0.49 (43%) in r²SCAN+rVV10, 0.33 (29%) in optB88-vdW and 0.29 (25%) in RPBE. In rev-vdW-DF2, all of them were too strong. RPBE's error is mostly that of NH₃ and two alkanes, which it binds too weakly or not at all. In rev-vdW-DF2, 7 differences between them of over 0.2 eV (0.61 on average) were 25% off, and 100% had the right sign. So rev-vdW-DF2 missed our pass mark (0.2 eV and 25%, with differences under 50% off and 85% right in sign). Trends between faces are barely tested. No measured case had a halogen, a precursor or a large ligand, or was on Mo or a compound.", "In all 26 whole reactions that were checked against tabulated enthalpies (of metal halides, carbonyls and RuO₄), all four methods put the way from the gaseous precursor to the film too far uphill, by a mean 1.6 to 1.9 eV a molecule (47% to 57% of the mean size). Their spread doesn't show this error, and how it's shared among the steps is unknown.", "That check is of clean faces. Among spectators only two values were checked, water's binding among O on Ru and CO's barrier to burning among O on Rh (with 0.44 of a layer, against the measured 0.5), and the mean absolute error was 0.18 eV (20% of the mean size) in rev-vdW-DF2, 0.33 (37%) in r²SCAN+rVV10, 0.18 (21%) in optB88-vdW and 0.27 (30%) in RPBE. These are too few for a pass.", "A lower arrangement may exist. A fragment that is no step's reactant has seldom had such a start.", "Of 161 random states and tops on covered faces, a search twice as long from another seed found one lower by over 0.1 eV for 29 (18%), by 1.12 eV at most, and only a higher one for 25. It found one for 1 of the 2 that had none.", "In 14 random cases with no spin in the narrower cells, VASP's r²SCAN+rVV10 gave the saddles' heights over their two ends within 0.008 eV of this program's on average (1.0% of their mean size), and 0.04 eV at worst."], "search": "The learned potential PET-MAD relaxed 112 starts, and then 160 changes to the lowest. The starts brought the free molecule down onto the layer or into a hole in it, or took its poses from the clean face, so a lower form may lie behind a barrier. One more lay on top of the layer, with its bonds held until DFT took over. Some were set aside, as one of the slab's atoms left its site (13 starts); it broke up (4 starts). Another learned potential relaxed the lowest again. DFT relaxed 6 of the proposed structures.", "reaction": "AlH3(N(CH3)3)(g) → AlH3(N(CH3)3)*", "its_energy_eV": {"covered": {"rev-vdW-DF2": -1.6, "r²SCAN+rVV10": -1.9, "optB88-vdW": -1.61, "RPBE": -0.14, "range": "1.76 eV, 134% of their mean size (0.30 eV without RPBE)", "signs": "agree"}, "clean": {"rev-vdW-DF2": -1.6, "r²SCAN+rVV10": -1.83, "optB88-vdW": -1.53, "RPBE": -0.76}}, "rise_from_the_clean_face_eV": {"rev-vdW-DF2": 0.0, "r²SCAN+rVV10": -0.07, "optB88-vdW": -0.08, "RPBE": 0.61, "range": "0.69 eV, 363% of their mean size (0.08 eV without RPBE)", "signs": "differ, but only by RPBE's"}, "entrance": "PET-MAD pressed the molecule through the layer onto the slab and lifted it off in several ways, and DFT relaxed only the highest point of the lowest one or two, with the height of its centre held and springs that keep its bonds from stretching far, which can raise it. A point whose layer then moved by over 0.8 Å is passed over, so the easiest way in may be lower. It lay 3.3 Å from the slab, and at -0.32 eV against the free molecule in rev-vdW-DF2. So no clear barrier over the gas was seen, but the potential may hide one further in. The layer moved by up to 0.6 Å in that relaxation, so a point further in may lie higher.", "in_rev-vdW-DF2": {"bonded": "Al to 2 Al and 1 Ta; H to 1 Ta; H to 1 Al; Al to a spectator's Cl", "bonded_on_the_clean_face": "Al to 4 Al and 1 Ta; H to 1 Al (×3)", "bonds_to_the_slab_Å": {"Al1–Al(s)": [2.84, 3.03], "Al1–Ta(s)": [3.2], "H16–Ta(s)": [1.91], "H17–Al(s)": [1.7]}, "own_bonds_Å": {"Al1–N6": 2.09, "C2–N6": 1.49, "N6–C7": 1.49, "N6–C11": 1.49, "Al1–H15": 1.59, "Al1–H16": 1.81, "Al1–H17": 1.79}, "bader_charge_e": 0.05, "bader_charges_e": {"Al1": 2.21, "C2": 0.28, "N6": -1.13, "C7": 0.27, "C11": 0.27}, "work_function_eV": {"the_layer_alone": 5.32, "with_it": 4.14}, "wavenumbers_cm-1": "65 72 100 119 142 183 239 254 279 288 296 341 422 424 462 518 536 611 721 805 897 965 972 1037 1086 1092 1107 1217 1218 1220 1394 1397 1400 1428 1432 1435 1439 1455 1462 1467 1524 1842 2936 2941 2945 3025 3028 3035 3060 3075 3078", "to_the_nearest_spectators_Å": ["Al1–Cl(l) 2.47", "H14–Cl(l) 2.52", "H15–Cl(l) 2.67"], "structure_Å": "Al1 0.00 0.00 0.94; C2 1.71 -0.31 3.45; H3 1.65 -1.39 3.34; H4 2.56 0.07 2.87; H5 1.85 -0.05 4.51; N6 0.45 0.33 2.96; C7 -0.70 -0.22 3.73; H8 -0.53 -0.05 4.80; H9 -1.62 0.29 3.42; H10 -0.81 -1.30 3.54; C11 0.54 1.78 3.26; H12 0.66 1.92 4.34; H13 -0.37 2.30 2.92; H14 1.41 2.21 2.74; H15 -1.58 -0.20 0.97; H16 1.50 -0.09 -0.07; H17 -0.06 1.79 0.78; Ta(s) 1.31 -0.12 -1.97; Al(s) -0.04 2.18 -0.88; Al(s) -0.05 -2.42 -0.87; Cl(l) 0.32 -2.41 1.40; Cl(l) 1.88 4.49 1.77; Cl(l) -3.76 1.13 0.18"}, "doubts": ["Some of these results are doubtful; see the notes after them."], "notes_on_the_results": {"doubts": ["AlH3(N(CH3)3)*, with the layer, moves an atom of the slab by about 1.68 Å, so it doesn't simply lie on the face as that was cut.", "In rev-vdW-DF2 1 of 6 starts of AlH3(N(CH3)3)* didn't stay as they were. The lowest of those moved an atom of the surface by 2.5 Å, 0.00 eV below the given state, which may be short-lived."]}, "run_times": ["a search for a fragment's layers with the learned potential PET-MAD (108 atoms): 2,797 s on 16 vCPUs (AMD EPYC).", "anneals by molecular dynamics, and relaxations with a learned potential, and not DFT (94 atoms): 126 s on one shared H100.", "relaxations with a learned potential, and not DFT, 2 runs (94 to 111 atoms): 1 to 2 s each on one shared H100.", "rev-vdW-DF2 relaxation of a slab in our DFT code, 11 runs (94 to 111 atoms): 92 to 575 s each on 16 vCPUs (AMD EPYC, Intel Xeon).", "rev-vdW-DF2 single point on a slab in our DFT code, with a search for lower electronic states, 7 runs (94 to 111 atoms): 23 to 357 s each on 16 vCPUs (AMD EPYC).", "a search for a fragment's poses with the learned potential PET-MAD (101 atoms): 1,610 s on 16 vCPUs (AMD EPYC).", "a search for a fragment's poses among spectators with the learned potential PET-MAD (111 atoms): 1,826 s on 16 vCPUs (AMD EPYC).", "r²SCAN+rVV10 single point on a slab in our DFT code, with a search for lower electronic states, 4 runs (94 to 111 atoms): 169 to 404 s each on 16 vCPUs (AMD EPYC, Intel Xeon).", "optB88-vdW single point on a slab in our DFT code, with a search for lower electronic states, 4 runs (94 to 111 atoms): 52 to 176 s each on 16 vCPUs (AMD EPYC, Intel Xeon).", "RPBE single point on a slab in our DFT code, with a search for lower electronic states, 4 runs (94 to 111 atoms): 34 to 108 s each on 16 vCPUs (AMD EPYC, Intel Xeon).", "rev-vdW-DF2 force constants of an adsorbate by finite differences in our DFT code, 3 runs (111 atoms): 825 to 2,486 s each on 16 vCPUs (AMD EPYC, Intel Xeon).", "rev-vdW-DF2 relaxation with a molecule's height held in our DFT code, with the learned potential PET-MAD choosing the steps, 2 runs (111 atoms): 116 to 255 s each on 16 vCPUs (AMD EPYC, Intel Xeon)."]}